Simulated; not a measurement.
{"formula": "Mn3O4F2", "space_group": "P-1", "property": "magnetic ground state among collinear orders", "method": {"name": "r²SCAN+U (U = 1.7 eV on Mn)", "program": "dft", "known_error": "On oxides and halides with a U in our tests, it told rightly whether a magnet has a net moment or is an antiferromagnet in 158 of 184, missed measured ordered moments by 0.3 μB on average, and gave an order to 10 of 11 that really have none. Its competing phases and elements may have used any of our builds. Put on one zero, their energies agreed within 0.13 meV per atom in nine of ten, but about one magnetic run in fifty ended in another state."}, "notes": ["The moments are spins alone, and a site's is that within a sphere whose radius is about 0.4 of its atom's shortest bond.", "A label such as Mn1 counts that element's sites, in the structure's order.", "The polarisation is averaged over about 0.1 eV."], "caution": "Some of these results are doubtful; see the notes after them.", "values": {"magnetic_order": "ferromagnetic", "kind_of_order_is_decided_in_this_method": false, "net_moment_μB_per_formula_unit": 11.0, "magnetisation_T": 1.38, "site_moments_μB": {"Mn1": 3.42, "Mn2": 3.47, "Mn3": 2.76, "Mn4": 3.33, "O1": -0.08, "O2": -0.05, "O3": -0.05, "O4": -0.04, "F1": 0.04, "F2": 0.06}, "spin_polarisation_at_fermi_level_percent": 100, "whole_band_gap_of_the_insulating_spin_eV": 3.17, "list_of_orders": [{"order": "parallel spins", "energy_meV_per_magnetic_atom": 0}, {"order": "spins opposed in none of the Mn3–Mn3 pairs at 2.83 Å, none of the Mn2–Mn3 pairs at 3.13 Å, half of the Mn2–Mn4 pairs at 3.36 Å, none of the Mn3–Mn4 pairs at 3.39 Å, none at 3.41 Å, half of the Mn1–Mn3 pairs at 3.49 Å and half at 3.54 Å", "energy_meV_per_magnetic_atom": 11.8}, {"order": "spins opposed in none of the Mn3–Mn3 pairs at 2.83 Å, all of the Mn2–Mn3 pairs at 3.13 Å, all of the Mn2–Mn4 pairs at 3.36 Å, none of the Mn3–Mn4 pairs at 3.39 Å, none at 3.41 Å, none of the Mn1–Mn3 pairs at 3.49 Å and none at 3.54 Å", "energy_meV_per_magnetic_atom": 15.9}, {"order": "spins opposed in all of the Mn3–Mn3 pairs at 2.83 Å, none of the Mn2–Mn3 pairs at 3.13 Å, none of the Mn2–Mn4 pairs at 3.36 Å, none of the Mn3–Mn4 pairs at 3.39 Å, all at 3.41 Å, none of the Mn1–Mn3 pairs at 3.49 Å and all at 3.54 Å", "energy_meV_per_magnetic_atom": 17.3}]}, "structure": {"cell": {"a": 5.41, "b": 5.436, "c": 7.089, "alpha": 74.11, "beta": 72.48, "gamma": 72.82}, "sites": [["Mn", "1a", 0, 0, 0], ["Mn", "1b", 0, 0, 0.5], ["Mn", "2i", 0.3534, 0.3544, 0.1721], ["Mn", "2i", 0.3577, 0.2947, 0.6594], ["O", "2i", 0.1081, 0.0874, 0.7094], ["O", "2i", 0.312, 0.6938, -0.0003], ["O", "2i", 0.3531, 1.0077, 0.3276], ["O", "2i", 0.4374, 0.4577, 0.363], ["F", "2i", 0.024, 0.5955, 0.6826], ["F", "2i", 0.2366, 0.2468, 0.9768]], "relaxed_in": "r²SCAN+U (U = 1.7 eV on Mn)", "starting_structure": "a calculated one from the Materials Project"}, "ground_state": {"method": "r²SCAN+U", "program": "dft", "energy_above_hull_meV_per_atom": 42}, "notes_on_the_results": {"notes": ["By their coarse meshes of k-points, the list's energies can be several meV off.", "Another structure of this formula, one from the Materials Project in space group P-1 too but with its atoms arranged differently, lies 6 meV per atom below the crystal.", "This is the lowest state found from 34 collinear starts. The list's distances and energies, per Mn, are from rougher runs with fewer k-points, on the structure relaxed from parallel spins. With the two compared states relaxed and with the full k-points, the best other state of short period (spins opposed in none of the Mn3–Mn3 pairs at 2.83 Å, none of Mn2–Mn3 at 3.13 Å, none of Mn2–Mn4 at 3.36 Å, all of Mn3–Mn4 at 3.39 Å, all at 3.41 Å, none of Mn1–Mn3 at 3.49 Å and none at 3.54 Å) lies 14.5 meV per Mn higher. An order that turns over less often, as with two layers up and two down, or unevenly, as with one spin in four, lies closer to parallel spins, at +11.8 meV per Mn in the rougher runs, but isn't counted as the best other state. The gap depends on the magnetic order: on the k-points of the final runs in r²SCAN+U, an order with opposed spins at +14.5 meV per Mn has a gap of about 0.7 eV, where the given order has none. The list leaves out further states, from +21 up.", "The electrons with a U may settle in several states, and this is the lowest that a search found in this cell.", "It is a half-metal, with its gap in the minority spin.", "The crystal comes out as a metal with its U, which suits insulators: a U favours moments, and an order of charges or orbitals that would open a gap can be missed."]}}